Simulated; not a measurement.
{"formula": "Tl3AgS2", "space_group": "C2/m", "property": "orbital make-up of the electronic states", "method": {"name": "r²SCAN+rVV10, with Löwdin's projections of the states", "program": "our DFT code", "known_error": "In our tests on 61 crystals, our DFT code and VASP agreed within 0.05 eV on a centre and 1 point on a share nine times in ten, but another choice of orbitals often changes a share by 10 to 60% of itself, and typically moves a centre by 0.1 eV, or by 0.3 for an early metal's d and 0.7 for a metal's p."}, "notes": ["Our DFT code projects the states on free atoms' orbitals, made orthogonal by Löwdin's method, and our own script averages over energy, so counts and shares are approximate.", "A shell's centre is the mean energy of the middle 80% of its filled states, over all its element's atoms, and its marks are the means around their 10% and 90% points. Its count includes its share of the bonds, so a formally empty shell has one too.", "Energies are from the valence-band top, and states are counted down to −12 eV, or −17 for Tl 6s, Tl 6p and S 3p. A shell may have gaps between its marks, so its centre is a mean and needn't be a level. Weight in a distant band can pull a mark far out, and the centre too.", "The shares of the highest filled and the lowest empty state are means over any states that are degenerate with them. Those within 0.3 eV can differ, since a flatter band nearby can outweigh that state.", "The rest of the states lies in shells that aren't named, such as most elements' outer s, or in no orbital, as between the atoms. Most metals' empty p shells aren't projected on, so their neighbours' counts and shares take in part of that weight.", "These states are calculated without spin–orbit coupling, which would split Tl 6p.", "The remaining notes are on the crystal's structure and ground state.", "r²SCAN+rVV10 puts Cu's and Ag's filled d levels too high, so such a compound's gap is typically 0.6 to 1.1 eV too narrow, and can close."], "structure": {"cell": {"a": 16.779, "b": 4.042, "c": 11.495, "beta": 122.86}, "sites": [["Tl", "4i", 0.0513, 0, 0.2355], ["Tl", "4i", 0.233, 0, 0.6394], ["Tl", "4i", 0.3532, 0, -0.0058], ["Ag", "4i", 0.4249, 0, 0.3529], ["S", "4i", 0.1469, 0, 0.822], ["S", "4i", 0.3925, 0, 0.5512]], "relaxed_in": "r²SCAN+rVV10", "starting_structure": "a calculated one from the Alexandria database"}, "values": {"filled_shells": {"Tl 6s": {"electrons_per_atom": 1.7, "centre_eV": -4.76, "lower_mark_eV": -6.8, "upper_mark_eV": -1.1}, "Tl 6p": {"electrons_per_atom": 1.1, "centre_eV": null, "lower_mark_eV": null, "upper_mark_eV": -0.8}, "Ag 4d": {"electrons_per_atom": 9.8, "centre_eV": -3.35, "lower_mark_eV": -4.4, "upper_mark_eV": -1.5}, "S 3p": {"electrons_per_atom": 4.7, "centre_eV": -2.44, "lower_mark_eV": -5.7, "upper_mark_eV": -0.5}}, "shares_within_0.3_eV_of_the_valence_band_top_percent": {"S 3p": 61, "Tl 6s": 16, "Ag 4d": 13, "Tl 6p": 8, "the rest": 3}, "shares_within_0.3_eV_of_the_conduction_band_bottom_percent": {"Tl 6p": 72, "S 3p": 8, "Tl 6s": 3, "Ag 4d": 1, "the rest": 16}, "shares_of_the_highest_filled_state_percent": {"S 3p": 66, "Tl 6s": 16, "Ag 4d": 11, "Tl 6p": 5, "the rest": 2}, "shares_of_the_lowest_empty_state_percent": {"Tl 6p": 74, "S 3p": 8, "Tl 6s": 2, "Ag 4d": 1, "the rest": 15}}, "ground_state": {"method": "r²SCAN+rVV10", "program": "our DFT code", "energy_above_hull_meV_per_atom": 38, "magnetic_order": "none"}, "notes_on_the_results": {"notes": ["Part of Tl 6p lies far down, among the s bands, which pull its lower mark down to −12.2 eV, and can pull its centre too, which comes out at −4.02 eV, so neither is given as a value.", "The remaining notes are on the crystal's structure and ground state.", "Another structure of this formula, one built by analogy with a form of Tl₃AgTe₂, in space group P2_1/c, lies 15 meV per atom below the crystal."]}, "run_times": {"this_property": ["Our DFT code, r²SCAN+rVV10 single point with density of states (12 atoms, 8×8×8 k-mesh, 15×15×15 k-mesh for the density of states): 3.9 min on 16 vCPUs (Intel Xeon)."]}}